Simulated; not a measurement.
{"formula": "NaTlCu2F8", "space_group": "I422", "property": "refractive index and optical absorption", "method": {"name": "r²SCAN by independent particles, moved to HSE06's gap, without excitons, local fields, phonons or spin–orbit coupling", "program": "dft", "known_error": "We have no test on magnets, and in our tests on 54 other crystals with direct gaps over 1.2 eV, it missed the refractive index measured below the gap by 3% on average."}, "notes": ["The onsets share the error of HSE06's gap. In our tests on 44 magnetic insulators of 3d metals, HSE06 missed the measured gap, mostly an edge of absorption, by 0.7 eV on average, and was usually too wide.", "The remaining notes are on the crystal's structure and ground state.", "r²SCAN can choose the wrong magnetic order, or give one to a crystal that really has none."], "caution": "Some of these results are doubtful; see the notes after them.", "structure": {"cell": {"a": 5.334, "c": 10.201}, "sites": [["Na", "2a", 0, 0, 0], ["Tl", "2b", 0, 0, 0.5], ["Cu", "4d", 0, 0.5, 0.25], ["F", "16k", 0.1737, 0.3109, 0.622]], "relaxed_in": "r²SCAN", "starting_structure": "a calculated one, made by putting other elements into a structure from the Materials Project or the Crystallography Open Database and relaxing it with the learned potential PET-OMat"}, "values": {"refractive_index_at_long_wavelengths": 1.6, "electronic_permittivity": 2.56, "refractive_index_at_589_nm": 1.62, "refractive_index_at_589_nm_by_polarisation": {"across c": 1.61, "along c": 1.65}, "birefringence_at_long_wavelengths": 0.039, "birefringence_at_589_nm": 0.045, "abbe_number": 38, "onset_of_direct_absorption_at_1_per_μm_eV": 4.45, "onset_above_band_gap_eV": 0.14, "onset_of_direct_absorption_at_10_per_μm_eV": 4.74, "direct_absorption_at_589_nm_per_μm": 0, "efficiency_of_an_ideal_solar_cell_0.5_μm_thick_by_direct_absorption_percent": 0.0}, "ground_state": {"method": "r²SCAN", "program": "dft", "energy_above_hull_meV_per_atom": 0, "magnetic_order": "antiferromagnetic"}, "notes_on_the_results": {"notes": ["Every transition is moved up by 2.23 eV, which makes the least direct gap 4.31 eV, as in HSE06. That is also its band gap.", "The transition across r²SCAN's least direct gap is forbidden or nearly so: its Kane energy 2|p|²/m is under 0.01 eV. The first transition at that point whose mean Kane energy is 1 eV or more lies 2.20 eV higher.", "The polarisations' onsets lie close together: their spread, from where one reaches 1 per μm to where all do, is 0.05 eV.", "Up to 11 eV, the mean ε₂, smoothed by 0.1 eV, has 5 peaks, of which the lowest in energy and the most prominent are 1.1 at 4.8 eV, 0.75 at 5.9 eV, 1.9 at 6.8 eV and 2.0 at 8.2 eV.", "The shift exceeds the gap that it corrects, so the strength of the absorption near the edge is uncertain. Where that absorption is strong, the index is uncertain too, even at long wavelengths. In a magnet one shift for all transitions is crude, and those within an ion's own shell, which colour many such crystals, are missing. If p, d or f levels of Tl form a band edge, spin–orbit coupling mixes them, which can brighten a weak or forbidden transition, though not one that parity forbids.", "The remaining notes are on the crystal's structure and ground state.", "Without a U, the gap in r²SCAN of a compound with moments on an open d shell can be several times too narrow."]}, "run_times": {"this_property": ["HSE06 single point with band energies (24 atoms, 32 k-points, bands at 3 k-points, spin-polarised): 42 s on 16 vCPUs (AMD EPYC).", "r²SCAN single point with independent-particle optics (24 atoms, 128 k-points, 182 bands, k·p interpolation between the k-points, spin-polarised): 65 s on 16 vCPUs (Intel Xeon).", "r²SCAN single point with independent-particle optics (24 atoms, 128 k-points, 1 k-point for the optics, 33 empty bands, spin-polarised): 24 s on 16 vCPUs (AMD EPYC).", "Together these used 35 vCPU-minutes."]}}